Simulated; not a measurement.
{"formula": "MgInGa6", "space_group": "Pmm2", "property": "plasma frequency and Fermi velocity", "method": {"name": "r²SCAN", "program": "The DFT code and BoltzTraP2 26.3.1", "known_error": "In our tests on 28 metals, its plasma frequencies missed the measured ones by 13% in the median and were mostly too high, most of all in the magnets Fe and FeSn, at 1.7 and 2.6 times the measured."}, "notes": ["BoltzTraP2 interpolated the bands from 1504 irreducible k-points. The sums over the Fermi surface are at 300 K, without spin–orbit coupling. The plasma frequency is Drude's, unscreened. All electrons are taken to have one mean free path λ, which isn't calculated. Correlations that make electrons heavier are left out."], "caution": "The crystal's structure or ground state is in some doubt; see the notes after the results.", "structure": {"cell": {"a": 3.979, "b": 6.219, "c": 6.387}, "sites": [["Mg", "1a", 0, 0, 0], ["In", "1d", 0.5, 0.5, 0.1042], ["Ga", "1b", 0, 0.5, 0.7695], ["Ga", "1c", 0.5, 0, 0.3273], ["Ga", "2g", 0, 0.2843, 0.3979], ["Ga", "2h", 0.5, 0.2095, 0.7084]], "relaxed_in": "r²SCAN", "starting_structure": "a calculated one from the Alexandria database"}, "values": {"plasma_frequency_eV": 7.02, "rms_fermi_velocity_1e5_m_per_s": 10.3, "resistivity_times_mean_free_path_1e-16_ohm_m2": 10.9, "lowest_plasma_frequency_eV": 5.66, "highest_plasma_frequency_eV": 8.07, "resistivity_times_mean_free_path_along_best_axis_1e-16_ohm_m2": 8.72, "resistivity_times_mean_free_path_along_worst_axis_1e-16_ohm_m2": 15.4}, "ground_state": {"method": "r²SCAN", "program": "dft", "energy_above_hull_meV_per_atom": 95, "magnetic_order": "none"}, "notes_on_the_results": {"notes": ["The plasma frequency is 8.07 eV along a, 7.11 along b and 5.66 along c, with a root mean square of 7.02. On their own k-mesh, these sums have 0.35 states per eV and atom at the Fermi level.", "The resistivity times λ is 8.72 × 10⁻¹⁶ Ω m² along a, 10.4 along b and 15.4 along c, with a harmonic mean of 10.9.", "The remaining notes are on the crystal's structure and ground state.", "The crystal's relaxation moved far from the starting structure."]}, "run_times": {"this_property": ["r²SCAN single point with band energies (8 atoms, 300 k-points, bands at 96 k-points): 33 s on 4 vCPUs (Intel Xeon).", "r²SCAN single point with band energies, 6 runs (8 atoms, 300 k-points): from 11 s (bands at 236 k-points) to 28 s (bands at 1,504 k-points) on 16 vCPUs, summing to 1.9 min.", "BoltzTraP2, band interpolation and Boltzmann transport, 4 runs (8 atoms, 7 bands): from 14 s (96 irreducible k-points) to 20 s (1,504 irreducible k-points) on 4 vCPUs (AMD EPYC), summing to 67 s.", "Together these used 37 vCPU-minutes."]}}